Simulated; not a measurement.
{"formula": "PdAgZn2", "space_group": "P4/mmm", "property": "optical response and colour of a metal", "method": {"name": "r²SCAN", "program": "dft", "known_error": "In our tests on 21 metals, its reflectance near 633 nm missed the measured one by 4 percentage points in the median, but by 19 to 28 in copper, TiN and AuAl₂, and in an earlier test by 38 in VN."}, "notes": ["The spectrum is that of independent particles, without local fields or spin–orbit coupling. The free electrons' damping isn't calculated, but taken as 0.1 eV. The transitions between bands are smeared by 0.1 eV, and their lifetimes, which would smooth peaks and dips, are left out.", "A reflectance is a flat surface's at normal incidence, and the colour is that of its mirror reflection in daylight. They and ε are means over polarisations. The film is free-standing and has that mean ε, and the sunlight is AM1.5G. The sphere is far smaller than the wavelength, and a value for a range is a mean over photon energy. The dip is the lowest clear local minimum from 390 to 750 nm, and its place is only rough.", "r²SCAN puts the filled d bands of Ag too high, so any transitions from them begin too low, in a true metal by some tenths of an eV.", "The lowest plasmon is taken as the first energy at which ε₁ rises through zero with an ε₂ under 2, or under 5 if that zero is sharp."], "structure": {"cell": {"a": 3.067, "c": 6.27}, "sites": [["Pd", "1a", 0, 0, 0], ["Ag", "1b", 0, 0, 0.5], ["Zn", "2h", 0.5, 0.5, 0.2341]], "relaxed_in": "r²SCAN", "starting_structure": "a calculated one from the Alexandria database"}, "values": {"unscreened_plasma_energy_of_free_electrons_eV": 8.55, "least_unscreened_plasma_energy_over_polarisations_eV": 8.39, "polarisation_of_plasmon_and_onset": "none, as they are those of the mean ε", "lowest_plasmon_eV": null, "interband_onset_eV": null, "reflectance_percent": {"450 nm": 47, "550 nm": 83, "633 nm": 91, "650 nm": 92}, "permittivity_at_633_nm": {"ε1": -14, "ε2": 2.7}, "dip_in_reflectance": {"wavelength_nm": 400, "reflectance_percent": 29}, "interband_ε2": {"0.5 eV": 44, "0.75 eV": 18, "1 eV": 7.1, "1.25 eV": 3.2, "1.5 eV": 2.1, "2 eV": 1.7, "3 eV": 4.0, "5 eV": 5.6}, "plasmonic_quality_−ε1/ε2_at_633_nm": 5.3, "colour_CIELAB": {"L*": 92, "a*": -3, "b*": 29, "C*": 29}, "sunlight_absorbed_by_an_opaque_piece_percent": 17, "daylight_through_a_10_nm_film_percent": 60, "width_of_hyperbolic_range_eV": 0.0, "absorption_of_a_small_sphere_in_water_um2_per_um3": {"400 to 700 nm": 41, "700 to 1350 nm": 0.8}, "mean_interband_ε2_from_800_to_2500_nm": 12}, "ground_state": {"method": "r²SCAN", "program": "dft", "energy_above_hull_meV_per_atom": 33, "magnetic_order": "none"}, "notes_on_the_results": {"notes": ["The free electrons' plasma energy is 8.55 eV (8.4 across c and 8.9 along c). The mean ε₁ first rises through zero at 3.06 eV, but with an ε₂ of 4.5 that is too damped to count as a plasmon. With such a loss a zero counts only if its width is under a fifth of its energy, and this one's width is 1.18 eV. The mean ε has no plasmon up to 24 eV. By axis, the lowest plasmons are: none under 8 eV (a zero at 3.12 eV is too damped) across c and 2.97 eV along c.", "Up to 8 eV, the mean ε₂ of the transitions between bands has a local peak of 8.3 at 4.0 eV. It is already over 1 at 0.3 eV, the lowest energy that is looked at, so no onset is given.", "At 633 nm, depending on the polarisation, it reflects 90% across c and 94% along c, a contrast of 5 points by the unrounded values.", "Between 0.5 and 5 eV, a small sphere of it in water absorbs with its most prominent peak at 2.65 eV, where its cross-section for each volume is 90 μm² per μm³ and ε is −3.8 + 2.0i for the polarisation that absorbs most. The sphere's plasmon needs ε₁ near −3.5 and a small ε₂.", "From 3.80 eV to 4.05 eV, ε₁ is negative for one polarisation and positive for another, and that is the widest of several such stretches. But to count as hyperbolic it has to be larger in size than ε₂ in both, and no such range is 0.05 eV wide. Within that stretch it comes nearest at 3.98 eV, where ε is −0.58 + 7.9i across c and 0.65 + 9.3i along c."]}, "run_times": {"this_property": ["r²SCAN single point with independent-particle optics (4 atoms, 968 k-points, 484-point k-mesh for the optics, 56 bands, k·p interpolation between the k-points): 23 s on 4 vCPUs (AMD EPYC)."]}}